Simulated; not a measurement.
{"guest": "Ga", "face": "Ti(0001)", "about": "Ga in place of Ti, from the face inwards. That bears on whether it gathers at the face of a growing film of Ti, or is buried in it.", "method": "Plane-wave PAW DFT in VASP 6.6.1, with its usual datasets at 450 eV. rev-vdW-DF2 made the structures, from the proposals of the learned potential PET-MAD. RPBE, BEEF-vdW and r²SCAN+rVV10 are single points on those, with all lengths scaled to each one's own lattice. The face is an ideal one, in a small cell with no other defect, and energies are electronic unless they say otherwise. The slab is Ti42, 11.5 Å thick with its lowest 14 atoms held, in a cell of 0.51 nm² by 25 Å. Its k-mesh is 3×3 for structures and 5×5 for energies, which are extrapolated from a Gaussian smearing of 0.2 eV, and have a dipole correction. The slab's runs have no spin, and each state was tested for a magnet from one start in rev-vdW-DF2. Against rev-vdW-DF2's, lengths are +1.8% in RPBE, +0.7% in BEEF-vdW, +0.6% in r²SCAN+rVV10. The guest is counted from GaH3 less 3/2 H2, in the gas, and the atom that it replaces from solid Ti.", "search": "One Ti atom was replaced in each of 3 of its planes. At each site, PET-MAD relaxed 32 starts up to 1.5 Å off the site, and DFT the lowest one or two that stayed within 2.4 Å of it and left the other atoms on theirs. Any structure in which whole planes of the film had slid was set aside, even if lower, since these values are for the unfaulted film. The guest may be lower between the atoms, on top of the face, or where a neighbour has filled the site, none of which is sought here, and nor is any barrier.", "known_errors": ["Our check against measurements, mostly quoted ones, had only lone atoms in pure metals, with no halogen and only two on a lattice site. It added the interstitials' zero-point energies. For the deepest H's energy against the enthalpy of solution in the bulk, in 14 cases (H), rev-vdW-DF2 was off by a mean 0.11 eV (24% of their mean size), and by 21% in the changes between them, which met our mark. The first figure is 42% in RPBE, 52% in BEEF-vdW and 23% in r²SCAN+rVV10. For the face's state against the deepest, beside the enthalpy of segregation, in 15 cases (C, S, Si and H), rev-vdW-DF2 was off by a mean 0.29 eV (23% of their mean size), and by 56% in the changes between them, which missed our mark. The first figure is 25% in RPBE, 25% in BEEF-vdW and 30% in r²SCAN+rVV10. Those on a lattice site were off by 0.70 eV (50%) and 0.75 eV (79%), against measurements that we had marked beforehand as weak.", "In random samples, the differences between a case's states and tops moved by a mean 0.01 eV (1% of their mean size) and at most 0.10 eV, in 174 cases, with two more k-points each way in rev-vdW-DF2. Lone atoms' formation energies then moved by a mean 0.01 eV (1% of their mean size) and at most 0.14 eV, in 171 cases. The Bader charges' grid wasn't tested.", "Our DFT code, a second code with its own datasets, differed on the energies between states and tops by a mean 0.02 eV (1% of their mean size) and at most 0.14 eV, in 122 cases, and in r²SCAN+rVV10 by a mean 0.02 eV (1% of their mean size) and at most 0.15 eV, in 122 cases. It didn't repeat the formation energies.", "On lattice sites, a larger slab moved those differences in rev-vdW-DF2 by a mean 0.11 eV (13% of their mean size) and at most 0.53 eV, in 18 cases, and the formation energies by a mean 0.09 eV (5% of their mean size) and at most 0.59 eV, in 20 cases.", "Between the atoms, a larger slab moved those differences in rev-vdW-DF2 by a mean 0.08 eV (4% of their mean size) and at most 0.37 eV, in 9 cases, and the formation energies by a mean 0.05 eV (4% of their mean size) and at most 0.20 eV, in 9 cases.", "With three times the starts, on the same potential, 1 of 119 states and 1 of 15 tops were new or over 0.05 eV lower."], "sites": [{"site_under_the_outermost_atoms_Å": 0.0, "the_guest_lies": "in the site", "formation_energy_eV": {"rev-vdW-DF2": -3.14, "RPBE": -2.73, "BEEF-vdW": -2.99, "r²SCAN+rVV10": -3.38, "range": "0.65 eV, 21% of their mean size", "signs": "agree"}, "energy_over_that_at_4.5_Å_eV": {"rev-vdW-DF2": -0.42, "RPBE": -0.51, "BEEF-vdW": -0.53, "r²SCAN+rVV10": -0.51, "range": "0.11 eV, 22% of their mean size", "signs": "agree"}, "in_rev-vdW-DF2": {"move_off_the_site_Å": 0.21, "height_over_the_clean_face's_outermost_atoms_Å": 0.21, "nearest_neighbours_Å": {"Ti": [2.87, 2.87, 2.88, 2.88, 2.88, 2.88, 2.89, 2.89, 2.89]}, "bader_charge_e": -1.16, "largest_move_of_a_film_atom_Å": 0.08, "it_and_its_neighbours_Å": "Ga 0.00 0.00 0.21; Ti -2.18 1.85 -0.02; Ti 2.70 0.97 -0.02; Ti -0.51 -2.82 -0.03; Ti -1.10 -1.25 -2.14; Ti -0.53 1.58 -2.14; Ti 1.63 -0.33 -2.14; Ti -2.73 -0.91 -0.02; Ti 2.16 -1.91 -0.02; Ti 0.57 2.82 -0.02"}}, {"site_under_the_outermost_atoms_Å": 2.2, "the_guest_lies": "in the site", "formation_energy_eV": {"rev-vdW-DF2": -2.48, "RPBE": -2.03, "BEEF-vdW": -2.25, "r²SCAN+rVV10": -2.66, "range": "0.63 eV, 27% of their mean size", "signs": "agree"}, "energy_over_that_at_4.5_Å_eV": {"rev-vdW-DF2": 0.24, "RPBE": 0.2, "BEEF-vdW": 0.21, "r²SCAN+rVV10": 0.2, "range": "0.04 eV, 19% of their mean size", "signs": "agree"}, "in_rev-vdW-DF2": {"move_off_the_site_Å": 0.12, "height_over_the_clean_face's_outermost_atoms_Å": -2.29, "nearest_neighbours_Å": {"Ti": [2.73, 2.74, 2.74, 2.79, 2.79, 2.79, 2.86, 2.86, 2.86, 2.88, 2.88, 2.89]}, "bader_charge_e": -1.33, "largest_move_of_a_film_atom_Å": 0.12, "it_and_its_neighbours_Å": "Ga 0.00 0.00 -2.29; Ti 1.05 1.17 -0.05; Ti -1.54 0.32 -0.05; Ti 0.49 -1.49 -0.05; Ti 0.56 -1.55 -4.53; Ti 1.06 1.26 -4.53; Ti -1.62 0.29 -4.53; Ti -2.13 1.90 -2.19; Ti 2.71 0.89 -2.19; Ti -0.58 -2.80 -2.19; Ti 2.18 -1.88 -2.16; Ti -2.72 -0.95 -2.16; Ti 0.54 2.83 -2.16"}}, {"site_under_the_outermost_atoms_Å": 4.5, "the_guest_lies": "in the site", "formation_energy_eV": {"rev-vdW-DF2": -2.72, "RPBE": -2.22, "BEEF-vdW": -2.46, "r²SCAN+rVV10": -2.86, "range": "0.64 eV, 25% of their mean size", "signs": "agree"}, "in_rev-vdW-DF2": {"move_off_the_site_Å": 0.02, "height_over_the_clean_face's_outermost_atoms_Å": -4.5, "nearest_neighbours_Å": {"Ti": [2.8, 2.8, 2.8, 2.82, 2.82, 2.82, 2.85, 2.86, 2.86, 2.92, 2.92, 2.92]}, "bader_charge_e": -1.43, "largest_move_of_a_film_atom_Å": 0.19, "it_and_its_neighbours_Å": "Ga 0.00 0.00 -4.50; Ti 1.54 -0.47 -2.21; Ti -1.18 -1.11 -2.21; Ti -0.37 1.57 -2.21; Ti 1.60 -0.29 -6.80; Ti -0.55 1.53 -6.80; Ti -1.05 -1.24 -6.80; Ti 2.68 0.99 -4.53; Ti -0.48 -2.81 -4.53; Ti -2.20 1.83 -4.53; Ti 2.19 -1.93 -4.57; Ti 0.58 2.86 -4.57; Ti -2.77 -0.93 -4.57"}}], "doubts": ["Some of these results are doubtful; see the notes after them."], "notes_on_the_results": {"doubts": ["The clean slab is 0.02 eV lower with spin in rev-vdW-DF2, with a moment of 5.1 μB. Every method's energy includes that gain, and the structure wasn't relaxed with it.", "The state at 0.0 Å wasn't fully relaxed, and has a force of 0.05 eV/Å."]}, "run_times": ["rev-vdW-DF2 single points on a crystal at several volumes in VASP (2 atoms): 539 s on 16 vCPUs (AMD EPYC).", "RPBE single points on a crystal at several volumes in VASP (2 atoms): 63 s on 16 vCPUs (AMD EPYC).", "BEEF-vdW single points on a crystal at several volumes in VASP (2 atoms): 542 s on 16 vCPUs (AMD EPYC).", "r²SCAN+rVV10 single points on a crystal at several volumes in VASP (2 atoms): 160 s on 16 vCPUs (AMD EPYC).", "a search with the learned potential PET-MAD, 4 runs (42 atoms): 29 to 35 s each on 16 vCPUs (AMD EPYC).", "rev-vdW-DF2 relaxation of a slab in VASP, with the learned potential PET-MAD choosing the steps, 5 runs (42 atoms): 1,529 to 4,806 s each on 16 vCPUs (AMD EPYC, Intel Xeon).", "rev-vdW-DF2 single point on a slab in VASP, with Bader's charges by critic2, 4 runs (42 atoms): 2,185 to 3,826 s each on 16 vCPUs (AMD EPYC, Intel Xeon).", "RPBE, BEEF-vdW and r²SCAN+rVV10 single points on a slab in VASP, 4 runs (42 atoms): 5,104 to 28,969 s each on 16 vCPUs (AMD EPYC, Intel Xeon).", "rev-vdW-DF2 test for spin in VASP, 4 runs (42 atoms): 10,992 to 14,649 s each on 16 vCPUs (AMD EPYC).", "rev-vdW-DF2 relaxation of a molecule, and its single points in four functionals, in VASP, 2 runs (2 to 4 atoms): 132 to 321 s each on 16 vCPUs (AMD EPYC)."]}